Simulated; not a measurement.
{"formula": "CsGeON", "space_group": "Pca2_1", "property": "refractive index and optical absorption", "method": {"name": "r²SCAN by independent particles, moved to HSE06's gap, without excitons, local fields, phonons or spin–orbit coupling", "program": "dft", "known_error": "In our tests on 54 crystals with direct gaps over 1.2 eV, it missed the refractive index measured below the gap by 3% on average, while Abbe numbers were about a quarter too high, and absorption near the edge was often only half the measured."}, "notes": ["The remaining notes are on the crystal's structure and ground state.", "The gap in r²SCAN is typically 20 to 30% too narrow, by our tests."], "values": {"refractive_index_at_long_wavelengths": 1.89, "electronic_permittivity": 3.56, "refractive_index_at_589_nm": 1.92, "refractive_index_at_589_nm_by_polarisation": {"along a": 1.91, "along b": 1.9, "along c": 1.95}, "birefringence_at_long_wavelengths": 0.05, "birefringence_at_589_nm": 0.056, "abbe_number": 35, "onset_of_direct_absorption_at_1_per_μm_eV": 4.58, "onset_above_band_gap_eV": 0.39, "onset_of_direct_absorption_at_10_per_μm_eV": 5.26, "direct_absorption_at_589_nm_per_μm": 0, "efficiency_of_an_ideal_solar_cell_0.5_μm_thick_by_direct_absorption_percent": 0.0}, "structure": {"cell": {"a": 5.871, "b": 9.493, "c": 5.325}, "sites": [["Cs", "4a", 0.0292, 0.1525, 0], ["Ge", "4a", 0.0958, 0.5762, 0.0309], ["O", "4a", 0.0427, 0.7553, 0.9987], ["N", "4a", 0.1285, 0.5304, 0.3726]], "relaxed_in": "r²SCAN", "starting_structure": "a guess, made by putting other elements into another crystal's structure, and relaxing or resizing it with learned potentials"}, "ground_state": {"method": "r²SCAN", "program": "dft", "energy_above_hull_meV_per_atom": 0, "magnetic_order": "none"}, "notes_on_the_results": {"notes": ["Every transition is moved up by 0.92 eV, which makes the least direct gap 4.22 eV, as in HSE06. The band gap in HSE06 is 4.19 eV, and without phonons nothing is absorbed between the two.", "The transition across r²SCAN's least direct gap, at Γ, is weak: its Kane energy 2|p|²/m is 0.13 eV, as a mean over polarisations (0.00 along a, 0.00 along b and 0.38 along c). The first transition at that point whose mean Kane energy is 1 eV or more lies 0.44 eV higher.", "Direct absorption that is under 1 per μm, but can still matter in a thick piece, begins at the least direct gap of 4.22 eV.", "Some polarisation reaches 1 per μm at 4.39 eV, and at 5.04 eV all of them do, a spread of 0.65 eV. By axis, it is first reached at 4.39 eV along a, 5.04 eV along b and 4.59 eV along c.", "Up to 11 eV, the mean ε₂, smoothed by 0.1 eV, has peaks of 3.9 at 7.2 eV and 4.0 at 9.8 eV.", "The onsets share the error of HSE06's gap. In our tests on crystals other than halides to which it gave 4 to 6 eV, HSE06 missed 14 measured band gaps by 0.4 eV on average, nearly always too narrow, and 28 edges of absorption by as much, either way."]}, "run_times": {"this_property": ["HSE06 single point with band energies (16 atoms, 18 k-points, bands at 7 k-points): 9 s on 16 vCPUs (AMD EPYC).", "r²SCAN single point with independent-particle optics (16 atoms, 72 k-points, 36-point k-mesh for the optics, 127 bands, k·p interpolation between the k-points): 54 s on 4 vCPUs (AMD EPYC).", "r²SCAN single point with independent-particle optics (16 atoms, 72 k-points, 1 k-point for the optics, 29 empty bands): 22 s on 4 vCPUs (AMD EPYC).", "Together these used 7.5 vCPU-minutes."]}}